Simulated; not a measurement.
{"formula": "Fr3Sr2F7", "space_group": "I4/mmm", "property": "electric field gradients and quadrupole couplings", "method": {"name": "r²SCAN", "program": "dft", "known_error": "In our tests on 74 crystals, 83 quadrupole couplings of various elements lay typically 10% from the measured ones, and within 25% four times in five, though small ones can be far off."}, "notes": ["The gradients are for atoms at rest. Vzz is the tensor's principal value of largest size. A coupling is the size of eQVzz/h, for the isotope's tabulated quadrupole moment Q (Stone, IAEA, INDC(NDS)-0833, 2021). A site's number counts its element's sites in the structure's order.", "We haven't compared a gradient at Fr1 and Fr2 with measurement, so the known error doesn't cover it.", "The values leave out spin–orbit coupling.", "The remaining notes are on the crystal's structure and ground state.", "Nearly all the compounds of Fr from which the hull is built are copies of like elements' compounds, so a missing competing phase is likelier than usual.", "The gap of a halide in r²SCAN is typically 25 to 35% too narrow, by our tests.", "With spin–orbit coupling a gap in r²SCAN is usually too narrow, so it needn't be nearer the real one than the gap without."], "values": {"sites": {"Fr1": {"Vzz_1e21_V_per_m2": 1.68, "asymmetry": 0.0}, "Fr2": {"Vzz_1e21_V_per_m2": -11.6, "asymmetry": 0.0}, "Sr": {"Vzz_1e21_V_per_m2": -0.157, "asymmetry": 0.0, "Vzz_axis": "along c (towards a neighbouring F)", "isotope": "87Sr", "quadrupole_coupling_size_MHz": 1.16, "highest_NQR_line_MHz": 0.193}, "F1": {"Vzz_1e21_V_per_m2": -0.29, "asymmetry": 0.0}, "F2": {"Vzz_1e21_V_per_m2": -0.9, "asymmetry": 0.0}, "F3": {"Vzz_1e21_V_per_m2": -0.42, "asymmetry": 0.32}}}, "structure": {"cell": {"a": 4.774, "c": 24.821}, "sites": [["Fr", "2a", 0, 0, 0], ["Fr", "4e", 0, 0, 0.1873], ["Sr", "4e", 0, 0, 0.403], ["F", "2b", 0, 0, 0.5], ["F", "4e", 0, 0, 0.3066], ["F", "8g", 0, 0.5, 0.0959]], "relaxed_in": "r²SCAN", "starting_structure": "a guess, made by putting other elements into another crystal's structure, with its cell estimated from like compounds, by learned potentials and a fit to DFT's volumes"}, "ground_state": {"method": "r²SCAN", "program": "dft", "energy_above_hull_meV_per_atom": 5, "magnetic_order": "none"}, "run_times": {"this_property": ["r²SCAN single point with electric field gradients (12 atoms, 128 k-points): 24 s on 4 vCPUs (Intel Xeon)."]}}